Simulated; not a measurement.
{"formula": "HgCrF6", "space_group": "P-1", "property": "orbital make-up of the electronic states", "method": {"name": "r²SCAN+U (U = 1 eV on Cr), with Löwdin's projections of the states", "program": "our DFT code", "known_error": "In our tests on eleven compounds of Cr to Ni, VASP's U, which acts on other orbitals than our DFT code's, gave the d states 1 to 9 points more of the valence edge, in one made the lowest empty state another band's, and moved the d states' centre up by up to 0.4 eV and the anion's p down by up to 0.6 in the five where those were compared, while another choice of orbitals often changes a share by 10 to 60% of itself."}, "notes": ["Our DFT code projects the states on free atoms' orbitals, made orthogonal by Löwdin's method, and our own script averages over energy, so counts and shares are approximate.", "A shell's centre is the mean energy of the middle 80% of its filled states, over all its element's atoms, and its marks are the means around their 10% and 90% points. Its count includes its share of the bonds, so a formally empty shell has one too.", "What a shell has below the lowest energy that is counted, as in the 2s bands of N, O and F, is left out, so its count can be short.", "Energies are from the valence-band top, and states are counted down to −12 eV, or −17 for Hg 5d. A shell may have gaps between its marks, so its centre is a mean and needn't be a level. Weight in a distant band can pull a mark far out, and the centre too.", "The U lowers the filled states of the shell that it acts on and raises the empty ones, so these figures depend on its size.", "The shares of the highest filled and the lowest empty state are means over any states that are degenerate with them. Those within 0.3 eV can differ, since a flatter band nearby can outweigh that state.", "The rest of the states lies in shells that aren't named, such as most elements' outer s, or in no orbital, as between the atoms. Most metals' empty p shells aren't projected on, so their neighbours' counts and shares take in part of that weight.", "These states are calculated without spin–orbit coupling, which would split Hg 5d.", "The remaining notes are on the crystal's structure and ground state.", "In our tests on five chlorides and bromides, the gap in r²SCAN with a U was up to 1.5 eV too narrow. We have tested no fluoride, whose gap may be several eV too narrow.", "r²SCAN+U can choose the wrong magnetic order, or give one to a crystal that really has none.", "With a U, an order of the d orbitals can distort a crystal far more than it really does."], "caution": "The crystal's structure or ground state is in some doubt; see the notes after the results.", "structure": {"cell": {"a": 5.074, "b": 5.075, "c": 5.599, "alpha": 92.51, "beta": 115.59, "gamma": 118.21}, "sites": [["Hg", "1a", 0, 0, 0], ["Cr", "1g", 0, 0.5, 0.5], ["F", "2i", 0.1583, 0.2928, 0.7132], ["F", "2i", 0.1578, 0.434, 0.2692], ["F", "2i", 0.4157, 0.8649, 0.7191]], "relaxed_in": "r²SCAN+U (U = 1 eV on Cr)", "starting_structure": "a measured one from the Crystallography Open Database"}, "values": {"filled_shells": {"Hg 5d": {"electrons_per_atom": 9.9, "centre_eV": -4.2, "lower_mark_eV": -5.8, "upper_mark_eV": -1.7}, "Cr 3d": {"electrons_per_atom": 3.6, "centre_eV": -3.36, "lower_mark_eV": -5.7, "upper_mark_eV": -0.2}, "F 2p": {"electrons_per_atom": 5.6, "centre_eV": -3.25, "lower_mark_eV": -5.4, "upper_mark_eV": -1.6}}, "shares_within_0.3_eV_of_the_valence_band_top_percent": {"Cr 3d": 48, "F 2p": 43, "Hg 5d": 5, "the rest": 4}, "shares_within_0.3_eV_of_the_conduction_band_bottom_percent": {"Cr 3d": 67, "F 2p": 27, "Hg 5d": 1, "the rest": 5}, "shares_of_the_highest_filled_state_percent": {"F 2p": 45, "Cr 3d": 42, "Hg 5d": 9, "the rest": 4}, "shares_of_the_lowest_empty_state_percent": {"Cr 3d": 69, "F 2p": 26, "the rest": 5}, "other_spins_edge_below_the_valence_band_top_eV": 0.82, "other_spins_edge_above_the_conduction_band_bottom_eV": 1.37, "top_and_bottom_have_opposite_spins": false}, "ground_state": {"method": "r²SCAN+U", "program": "our DFT code", "energy_above_hull_meV_per_atom": 0, "magnetic_order": "ferromagnetic"}, "notes_on_the_results": {"notes": ["The remaining notes are on the crystal's structure and ground state.", "The crystal's relaxation began in space group R-3 with 8 atoms in the primitive cell, and didn't keep that symmetry.", "The electrons with a U may settle in several states, and this is the lowest that a search found in this cell."]}, "run_times": {"this_property": ["Our DFT code, r²SCAN+U single point with density of states (8 atoms, 252 k-points, 2,340-point k-mesh for the density of states, spin-polarised): 2.1 min on 16 vCPUs (Intel Xeon)."]}}